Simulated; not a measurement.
{"formula": "Ba2MgScSe5", "space_group": "Cmc2_1", "property": "plasma frequency and Fermi velocity", "method": {"name": "r²SCAN+rVV10", "program": "The DFT code and BoltzTraP2 26.3.1", "known_error": "In our tests on 28 metals, its plasma frequencies missed the measured ones by 13% in the median and were mostly too high, most of all in the magnets Fe and FeSn, at 1.7 and 2.6 times the measured."}, "notes": ["BoltzTraP2 interpolated the bands from 1405 irreducible k-points. The sums over the Fermi surface are at 300 K, without spin–orbit coupling. The plasma frequency is Drude's, unscreened. All electrons are taken to have one mean free path λ, which isn't calculated. Correlations that make electrons heavier are left out."], "values": {"plasma_frequency_eV": 1.39, "rms_fermi_velocity_1e5_m_per_s": 1.73, "resistivity_times_mean_free_path_1e-16_ohm_m2": 47.0, "lowest_plasma_frequency_eV": 1.09, "highest_plasma_frequency_eV": 1.67, "resistivity_times_mean_free_path_along_best_axis_1e-16_ohm_m2": 33.3, "resistivity_times_mean_free_path_along_worst_axis_1e-16_ohm_m2": 69.2}, "structure": {"cell": {"a": 4.264, "b": 18.18, "c": 13.02}, "sites": [["Ba", "4a", 0, 0.1123, 0], ["Ba", "4a", 0, 0.1329, 0.3775], ["Mg", "4a", 0, 0.4469, 0.2382], ["Sc", "4a", 0, 0.2077, 0.6738], ["Se", "4a", 0, 0.0579, 0.6343], ["Se", "4a", 0, 0.29, 0.04], ["Se", "4a", 0, 0.3099, 0.3124], ["Se", "4a", 0, 0.3521, 0.6843], ["Se", "4a", 0, 0.495, 0.9124]], "relaxed_in": "r²SCAN+rVV10", "starting_structure": "a calculated one from the Alexandria database"}, "ground_state": {"method": "r²SCAN+rVV10", "program": "dft", "energy_above_hull_meV_per_atom": 103, "magnetic_order": "none"}, "notes_on_the_results": {"notes": ["The plasma frequency is 1.67 eV along a, 1.36 along c and 1.09 along b, with a root mean square of 1.39. On their own k-mesh, these sums have 0.70 states per eV and atom at the Fermi level.", "The resistivity times λ is 33.3 × 10⁻¹⁶ Ω m² along a, 51.7 along c and 69.2 along b, with a harmonic mean of 47.0."]}, "run_times": {"this_property": ["r²SCAN+rVV10 single point with band energies, 10 runs (18 atoms, 120 k-points): from 37 s (bands at 88 k-points) to 2.2 min (bands at 702 k-points) on 16 vCPUs (AMD EPYC), summing to 17 min.", "BoltzTraP2, band interpolation and Boltzmann transport, 5 runs (18 atoms, 9 bands): from 3 s (48 irreducible k-points) to 17 s (1,405 irreducible k-points) on 4 vCPUs (AMD EPYC), summing to 32 s.", "Together these used 4.5 vCPU-hours."]}}